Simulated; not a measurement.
{"formula": "KCdBr2Cl", "space_group": "P2_1/m", "property": "relaxed structure and formation energy", "method": {"name": "r²SCAN+rVV10", "program": "dft"}, "notes": ["A learned potential took the relaxation's first steps, and DFT finished it. No distortion of lower symmetry was looked for, except any that an order of spins or orbitals brings, so the crystal may be unstable against one.", "The hull is built from a list of measured and predicted phases of these elements, in the same method. Most of those were relaxed by a learned potential and then loosely by DFT, which in a few left the potential's cell as it was.", "A label such as Br1 counts that element's sites, in the structure's order.", "The formation energy is relative to bcc K, hcp Cd, solid Br₂ and Cl₂ molecules.", "Our list of phases has no other structure of this formula, so none was compared.", "The gap of a halide in r²SCAN+rVV10 is typically 25 to 35% too narrow, by our tests."], "structure": {"cell": {"a": 8.568, "b": 4.187, "c": 8.387, "beta": 99.31}, "sites": [["K", "2e", 0.1962, 0.25, 0.36], ["Cd", "2e", 0.3457, 0.25, 0.8311], ["Br", "2e", 0.5986, 0.25, 0.3706], ["Br", "2e", 0.6743, 0.25, 0.9388], ["Cl", "2e", 0.0584, 0.25, 0.7137]], "relaxed_in": "r²SCAN+rVV10", "before_relaxation": {"source": "a calculated one from the Alexandria database", "space_group": "P2_1/m", "cell": {"a": 8.607, "b": 4.299, "c": 8.905, "beta": 100.52}, "sites": [["K", "2e", 0.1912, 0.25, 0.3725], ["Cd", "2e", 0.3524, 0.25, 0.8303], ["Br", "2e", 0.5879, 0.25, 0.3624], ["Br", "2e", 0.6768, 0.25, 0.9547], ["Cl", "2e", 0.063, 0.25, 0.7056]]}}, "values": {"formation_energy_eV_per_atom": -1.53, "energy_above_hull_meV_per_atom": 40, "cohesive_energy_eV_per_atom": 2.84, "band_gap_eV": 3.58, "gap_is_direct": false, "least_direct_gap_eV": 3.7, "density_g_per_cm3": 3.88, "volume_Å3_per_atom": 29.69, "magnetic_order": "none", "dimensions_of_bonding": 3, "is_polar": false, "nearest_neighbours_Å": {"Cd–Cl": 2.5, "Cd–Br": 2.78, "K–Cl": 3.01}, "neighbours": {"K": "3 Cl (2 at 3.01 and 1 at 3.37 Å) and 5 Br (2 at 3.36, 1 at 3.43 and 2 at 3.58 Å)", "Cd": "1 Cl at 2.50 Å and 5 Br (2 at 2.78, 1 at 2.81 and 2 at 2.87 Å) [CdClBr₅ octahedron, angles 84 to 98°]", "Br1": "2 Cd at 2.78 Å (98° apart) and 3 K (2 at 3.36 and 1 at 3.43 Å)", "Br2": "3 Cd (1 at 2.81 and 2 at 2.87 Å) and 2 K at 3.58 Å", "Cl": "1 Cd at 2.50 Å and 3 K (2 at 3.01 and 1 at 3.37 Å)"}, "shortest_distances_of_other_pairs_Å": {"K–Cd": 3.95}, "lowest_mixture_of_other_formulas": [{"formula": "KCdBr3", "space_group": "Pnma", "share_of_atoms": 0.667, "formation_energy_eV_per_atom": -1.446, "structure_is_by_analogy": true}, {"formula": "KCdCl3", "space_group": "Pnma", "share_of_atoms": 0.333, "formation_energy_eV_per_atom": -1.818, "structure_is_from": "the Materials Project"}], "energy_above_that_mixture_meV_per_atom": 40}, "notes_on_the_results": {"notes": ["Through its 5 Br and 1 Cl, Cd shares edges with 4 Cd. That count leaves out K.", "No moments survive from a start with parallel spins.", "The band gap is indirect, from a point near k = (0.52, 0.19, −0.48) to Γ. The least direct gap lies at Γ. Here k is in the reciprocal axes of the conventional cell."], "on_the_method": {"known_error": "On compounds with a large volume per atom in our tests, it missed measured formation enthalpies by 0.06 eV per atom and volumes by 1.7% on average. Its competing phases and elements may have used any of our builds. Put on one zero, their energies agreed within 0.13 meV per atom in nine of ten, but about one magnetic run in fifty ended in another state."}}, "run_times": {"relaxation_and_ground_state": ["The learned potential PET-MAD, first guess at the structure, which DFT may not use (10 atoms): 10 s on 4 vCPUs (AMD EPYC).", "r²SCAN+rVV10 single point (10 atoms, 36 k-points, spin-polarised): 22 s on 4 vCPUs (Intel Xeon).", "r²SCAN+rVV10 single point (10 atoms, 140 k-points): 9 s on 16 vCPUs (Intel Xeon).", "r²SCAN+rVV10 relaxation (10 atoms, 36 k-points, 6 steps): 11 s on 16 vCPUs (Intel Xeon).", "r²SCAN+rVV10 single point with band energies (10 atoms, 36 k-points, bands at 93 k-points): 13 s on 16 vCPUs (Intel Xeon).", "r²SCAN+rVV10 single point with band energies, 2 runs (10 atoms, 36 k-points): 18 s (bands at 15 k-points) and 22 s (bands at 20 k-points) on 4 vCPUs (Intel Xeon).", "Together these used 14 vCPU-minutes."]}}